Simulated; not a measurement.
{"formula": "WO3N2H4", "space_group": "P3_221", "property": "band gap", "method": {"name": "HSE06, without phonons or spin–orbit coupling, but for the values that name the coupling", "program": "dft"}, "notes": ["HSE06's band edges were sought on its k-mesh, at points where the ground state's bands lie at or near their edges, and where its own levels pointed to a narrower gap. So a place that symmetry doesn't fix is usually taken from those bands, and is only rough.", "The change that spin–orbit coupling makes to the gap is from HSE06 made self-consistent with it.", "Coordinates of k are in the reciprocal axes of the conventional cell."], "structure": {"cell": {"a": 5.749, "c": 9.195}, "sites": [["W", "3a", 0.1915, 0, "2/3"], ["O", "3b", 0.7995, 0, "1/6"], ["O", "6c", 0.2378, 0.4936, 0.2527], ["N", "6c", 0.006, 0.2567, 0.7547], ["H", "6c", 0.1242, 0.4512, 0.7199], ["H", "6c", 0.184, 0.3883, 0.9457]], "relaxed_in": "r²SCAN+U+rVV10 (U = 3 eV on W)", "starting_structure": "a measured one from the Crystallography Open Database"}, "values": {"band_gap_eV": 4.65, "gap_type": "indirect", "valence_top_at": "Γ", "conduction_bottom_at": "near k = (0.27, 0.35, 0.24)", "least_direct_gap_eV": 4.79, "least_direct_gap_at": "near k = (0, 0, 0.17)", "band_gap_with_spin_orbit_eV": 4.52, "conduction_bottom_with_spin_orbit_at": "near k = (0.33, 0.33, 0.25)", "least_direct_gap_with_spin_orbit_eV": 4.62}, "ground_state": {"method": "r²SCAN+U+rVV10", "program": "dft", "energy_above_hull_meV_per_atom": 101, "band_gap_eV": 3.78, "band_gap_with_spin_orbit_eV": 3.61, "magnetic_order": "none"}, "notes_on_the_results": {"on_the_method": {"known_error": "In our tests on 35 oxides of early transition metals to which it gave over 4 eV, HSE06's gap was always wider than the measured one, mostly an edge of absorption, by 1.0 eV on average."}}, "run_times": {"this_property": ["HSE06 single point with band energies, 2 runs (30 atoms, 36 k-points, bands at 8 k-points): 47 to 51 s each on 16 vCPUs (AMD EPYC).", "r²SCAN single point (30 atoms, 48 k-points): 12 s on 4 vCPUs (AMD EPYC).", "r²SCAN single point (30 atoms, 196 k-points): 10 s on 16 vCPUs (AMD EPYC).", "r²SCAN single point with band energies, 3 runs (30 atoms, 48 k-points): from 8 s (bands at 41 k-points) to 15 s (bands at 61 k-points) on 16 vCPUs (AMD EPYC), summing to 35 s.", "r²SCAN+SOC single point with band energies (30 atoms, 36 k-points, with a search for the band edges over many further k-points): 19 s on 16 vCPUs (AMD EPYC).", "HSE06+SOC single point with band energies (30 atoms, 36 k-points, bands at 4 k-points): 3.1 min on 32 vCPUs (AMD EPYC).", "Together these used 2.4 vCPU-hours.", "Of these, the runs added for a hybrid functional (methods run: HSE06) used 14 vCPU-minutes.", "Of these, the runs added for HSE06 with spin–orbit coupling (methods run: r²SCAN, HSE06, r²SCAN+SOC, HSE06+SOC) used 2.2 vCPU-hours.", "A calculation may also rest on runs that weren't added for it."]}}